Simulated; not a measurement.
{"formula": "Nb2FeCoIr2Zn2", "space_group": "P-4m2", "property": "magnetocrystalline anisotropy and orbital moments", "method": {"name": "r²SCAN with spin–orbit coupling, in the projected form, by second variation, summed by tetrahedra", "program": "dft", "known_error": "On 20 ferromagnetic metals in our tests, given their measured structures and orders, it had the measured easy direction for 16 and the anisotropy constant within a factor of two for 10, but another order can reverse its sign. r²SCAN has no unique form for spins that can tilt. On 60 random magnets with small cells, in the DFT code but with smearing, older PAW data and coarser k-meshes, the spin–orbit part in its multicollinear form, which we trust less, differed from the projected form's by a median of 21%, and had the other sign for 6. In the projected form, second variation came within 10% of self-consistent runs for 56 of the 58 of those that had both."}, "notes": ["With so heavy an element, second variation can be a third off a self-consistent result.", "The anisotropy is for 0 K, and includes the dipolar energy. We haven't tested the orbital moments against measurements.", "An element's sites are numbered as they come in the structure.", "The remaining notes are on the crystal's structure and ground state.", "r²SCAN puts the magnetic metals Cr, Fe and Co too low in energy beside many of their compounds, so one that has been made can seem unstable, most of all where that element is among its competing phases.", "r²SCAN can give a metal moments that are too large, or that the real one lacks, and can choose the wrong order."], "caution": "The crystal's structure or ground state is in some doubt; see the notes after the results.", "values": {"anisotropy_constant_MJ_per_m3": 0.35, "anisotropy_energy_meV_per_magnetic_atom": 0.12, "easy_axis": "[110]", "hard_axis": "[1 −1 0]", "direction_is_clear_of_the_k_point_error": true, "orbital_moments_μB": {"spins along [110]": {"Fe": 0.067, "Co": 0.039, "Ir1": 0.014, "Ir2": 0.023}, "spins along c": {"Fe": 0.067, "Co": 0.037, "Ir1": 0.018, "Ir2": 0.019}}}, "structure": {"cell": {"a": 4.326, "c": 6.095}, "sites": [["Nb", "2g", 0, 0.5, 0.2495], ["Fe", "1a", 0, 0, 0], ["Co", "1c", 0.5, 0.5, 0.5], ["Ir", "1b", 0.5, 0.5, 0], ["Ir", "1d", 0, 0, 0.5], ["Zn", "2g", 0, 0.5, 0.7484]], "relaxed_in": "r²SCAN", "starting_structure": "a calculated one from the Open Quantum Materials Database"}, "ground_state": {"method": "r²SCAN", "program": "dft", "energy_above_hull_meV_per_atom": 69, "magnetic_order": "antiferromagnetic"}, "notes_on_the_results": {"notes": ["In the calculated order, spins are opposed in half of the Co–Fe pairs at 4.32 Å and in all of the Co–Co pairs at 4.33 Å. The real crystal's pattern can be another.", "Spin–orbit coupling is added to the collinear state by second variation. In r²SCAN the spin moments within atomic spheres are Fe ±2.55, Co ±1.59, Ir1 ±0.13, Ir2 ±0.15 μB. The magnetic atoms are taken to be those of Fe and Co.", "The easiest direction is [110]. Spins along c cost 0.123 meV per magnetic atom more, and along [1 −1 0], the hardest, 1.026. The barrier between the first two is K = 0.345 MJ/m³, to within about 0.112 from the k-points and how they are summed. The order has less symmetry than the crystal, and these directions are for one of its domains.", "In meV per magnetic atom, the energy along c less that along [110] is made of +0.085 from spin–orbit coupling in second variation with smearing, +0.038 from removing the smearing and −0.001 from the dipolar fields between the atoms (without a sample's shape). Half the change in each element's spin–orbit energy is Nb +0.008, Fe +0.060, Co −0.058, Ir +0.074, Zn +0.007. That splits what two elements cause together equally between them, and would add up to the first part if second order were exact.", "Orbital moments are means over a site's atoms, projected on orthogonalised (Löwdin) atomic orbitals, in second variation, and positive where parallel to the atom's spin.", "The dipolar part is summed over the spin density of the run without spin–orbit coupling. It leaves out each atom's field on itself, taking an atom to be all the points that lie nearest to it.", "In its projected form, r²SCAN sees the spin density only along the direction that is being tested, so a tilt of the spins away from that direction has no exchange field.", "The finest k-mesh has 1,728 points. The directions' energies are summed on it by tetrahedra, which have no smearing but converge more slowly with the k-mesh. The density, the spin and orbital moments and the elements' shares have a Gaussian smearing of 0.1 eV. The PAW data and the cutoff, of 627 eV, are the defaults of the DFT code.", "The remaining notes are on the crystal's structure and ground state.", "In its magnetic order, a distortion strains the crystal by up to 0.3%, which is averaged out in the structure that is given."]}, "run_times": {"this_property": ["r²SCAN single point (16 atoms, 216 k-points, spin-polarised): 2.1 min on 8 vCPUs (Intel Xeon).", "NumPy and SciPy, dipolar sum over the spin density: 9 s on 8 vCPUs (Intel Xeon).", "r²SCAN single point with force-theorem magnetic anisotropy, continued from the converged state (16 atoms, 216 k-points, 1,728-point k-mesh for the non-self-consistent bands, spin-polarised): 17 min on 8 vCPUs (Intel Xeon).", "Together these used 2.6 vCPU-hours."]}}